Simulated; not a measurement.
{"formula": "SrMgIn2Al", "space_group": "I-4m2", "property": "optical response and colour of a metal", "method": {"name": "r²SCAN", "program": "dft", "known_error": "In our tests on 21 metals, its reflectance near 633 nm missed the measured one by 4 percentage points in the median, but by 19 to 28 in copper, TiN and AuAl₂, and in an earlier test by 38 in VN."}, "notes": ["The spectrum is that of independent particles, without local fields or spin–orbit coupling. The free electrons' damping isn't calculated, but taken as 0.1 eV. The transitions between bands are smeared by 0.1 eV, and their lifetimes, which would smooth peaks and dips, are left out.", "A reflectance is a flat surface's at normal incidence, and the colour is that of its mirror reflection in daylight. They and ε are means over polarisations. The film is free-standing and has that mean ε, and the sunlight is AM1.5G. The sphere is far smaller than the wavelength, and a value for a range is a mean over photon energy. The dip is the lowest clear local minimum from 390 to 750 nm, and its place is only rough.", "The lowest plasmon is taken as the first energy at which ε₁ rises through zero with an ε₂ under 2, or under 5 if that zero is sharp. The strongest peak of energy loss can lie far higher. Over 8 eV ε₁ often grazes zero, so the plasmon can be many eV wide, and another zero could have counted. Its energy hasn't been tested against measurement."], "structure": {"cell": {"a": 4.598, "c": 12.429}, "sites": [["Sr", "2a", 0, 0, 0], ["Mg", "2c", 0, 0.5, 0.25], ["In", "4e", 0, 0, 0.3856], ["Al", "2d", 0, 0.5, 0.75]], "relaxed_in": "r²SCAN", "starting_structure": "a calculated one from the Alexandria database"}, "values": {"unscreened_plasma_energy_of_free_electrons_eV": 4.22, "least_unscreened_plasma_energy_over_polarisations_eV": 2.75, "polarisation_of_plasmon_and_onset": "across c", "lowest_plasmon_eV": 11.45, "interband_onset_eV": null, "reflectance_percent": {"450 nm": 58, "550 nm": 59, "633 nm": 60, "650 nm": 59}, "permittivity_at_633_nm": {"ε1": 1.7, "ε2": 32}, "dip_in_reflectance": {"wavelength_nm": 520, "reflectance_percent": 57}, "interband_ε2": {"0.5 eV": 12, "0.75 eV": 18, "1 eV": 20, "1.25 eV": 22, "1.5 eV": 25, "2 eV": 31, "3 eV": 18, "5 eV": 3.7}, "colour_CIELAB": {"L*": 81, "a*": 2, "b*": 1, "C*": 2}, "sunlight_absorbed_by_an_opaque_piece_percent": 42, "daylight_through_a_10_nm_film_percent": 17, "width_of_hyperbolic_range_eV": 0.37, "absorption_of_a_small_sphere_in_water_um2_per_um3": {"400 to 700 nm": 12, "700 to 1350 nm": 5.2}, "mean_interband_ε2_from_800_to_2500_nm": 20}, "ground_state": {"method": "r²SCAN", "program": "dft", "energy_above_hull_meV_per_atom": 9, "magnetic_order": "none"}, "notes_on_the_results": {"notes": ["The free electrons' plasma energy is 4.22 eV (4.8 across c and 2.8 along c). The plasmon is given for light polarised across c, where the crystal conducts best. That polarisation's ε₁ first rises through zero at 1.09 eV, but with an ε₂ of 13 that is too damped to count as a plasmon. The lowest zero that is sharp, or has little loss, is the plasmon at 11.45 eV.", "Up to 8 eV, the mean ε₂ of the transitions between bands has a local peak of 32 at 1.9 eV. For light polarised across c, the ε₂ of the transitions between bands is already over 1 at 0.3 eV, the lowest energy that is looked at, so no onset is given. A clear window, in which it stays under 1 just above the plasmon, is looked for only where the plasmon lies under 5 eV.", "At 633 nm, by axis, ε is 6.2 + 30i across c and −7.3 + 35i along c. Depending on the polarisation, it reflects 57% across c and 66% along c, a contrast of 9 points.", "Between 0.5 and 5 eV, a small sphere of it in water absorbs with its most prominent peak at 1.14 eV, where its cross-section for each volume is 6.3 μm² per μm³ and ε is 1.5 + 13i for the polarisation that absorbs most. By 5 eV that cross-section has risen further, to 115. The sphere's plasmon needs ε₁ near −3.5 and a small ε₂.", "From 0.47 eV to 0.84 eV the crystal is hyperbolic: ε₁ is negative for one polarisation and positive for another, and in both larger in size than ε₂. The loss matters least at 0.55 eV, where ε is −51 + 28i across c and 28 + 15i along c. Its lower end is set by the positive ε₁, and just beyond it ε is 14 + 14i along c. Its upper end is set by the negative ε₁, and just beyond it ε is −14 + 14i across c."]}, "run_times": {"this_property": ["r²SCAN single point with independent-particle optics (5 atoms, 512 k-points, 68 bands, k·p interpolation between the k-points): 43 s on 4 vCPUs (AMD EPYC)."]}}